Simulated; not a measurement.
{"formula": "Sc2Pd9Au", "space_group": "P4/mmm", "property": "orbital make-up of the electronic states", "method": {"name": "r²SCAN, with Löwdin's projections of the states", "program": "our DFT code", "known_error": "In our tests on 61 crystals, our DFT code and VASP agreed within 0.05 eV on a centre and 1 point on a share nine times in ten, but another choice of orbitals often changes a share by 10 to 60% of itself, and typically moves a centre by 0.1 eV, or by 0.3 for an early metal's d and 0.7 for a metal's p."}, "notes": ["Our DFT code projects the states on free atoms' orbitals, made orthogonal by Löwdin's method, and our own script averages over energy, so counts and shares are approximate.", "A shell's centre is the mean energy of the middle 80% of its filled states, over all its element's atoms, and its marks are the means around their 10% and 90% points. Its count includes its share of the bonds, so a formally empty shell has one too.", "Energies are from the Fermi level, and states are counted down to −12 eV, or −17 for Sc 3d. A shell may have gaps between its marks, so its centre is a mean and needn't be a level. Weight in a distant band can pull a mark far out, and the centre too.", "Densities of states are of both spins, and are converged to about 5%, except beside narrow peaks and in dips. Those at the Fermi level are averaged over about 0.1 eV, so beside a steep edge they take in its tail.", "The rest of the states lies in shells that aren't named, such as most elements' outer s, or in no orbital, as between the atoms. Most metals' empty p shells aren't projected on, so their neighbours' counts and shares take in part of that weight.", "The d shell of Sc is wide enough to take in part of the neighbours' states, so its weight in the filled states and at the Fermi level can be too high.", "These states are calculated without spin–orbit coupling, which would split Au 5d."], "structure": {"cell": {"a": 3.956, "c": 12.002}, "sites": [["Sc", "2g", 0, 0, 0.3316], ["Pd", "1c", 0.5, 0.5, 0], ["Pd", "2e", 0, 0.5, 0.5], ["Pd", "2h", 0.5, 0.5, 0.3354], ["Pd", "4i", 0, 0.5, 0.1693], ["Au", "1a", 0, 0, 0]], "relaxed_in": "r²SCAN", "starting_structure": "a calculated one from the Alexandria database"}, "values": {"filled_shells": {"Sc 3d": {"electrons_per_atom": 1.7, "centre_eV": -2.63, "lower_mark_eV": -4.5, "upper_mark_eV": -0.6}, "Pd 4d": {"electrons_per_atom": 9.3, "centre_eV": -2.59, "lower_mark_eV": -4.5, "upper_mark_eV": -0.8}, "Au 5d": {"electrons_per_atom": 9.7, "centre_eV": -4.05, "lower_mark_eV": -5.3, "upper_mark_eV": -1.4}}, "states_at_the_fermi_level_per_eV_per_atom": 0.87, "mean_states_per_eV_per_atom_in_ranges_from_the_fermi_level": {"−1.5 to 0 eV": 1.34, "−0.3 to 0 eV": 1.07, "0 to 0.3 eV": 0.53, "0 to 1.5 eV": 0.26}, "shares_at_the_fermi_level_percent": {"Pd 4d": 70, "Sc 3d": 9, "Au 5d": 3, "the rest": 18}, "states_at_the_fermi_level_per_eV_per_atom_of_its_element": {"Sc 3d": 0.47, "Pd 4d": 0.81, "Au 5d": 0.32}}, "ground_state": {"method": "r²SCAN", "program": "our DFT code", "energy_above_hull_meV_per_atom": 18, "magnetic_order": "none"}, "notes_on_the_results": {"notes": ["Within 1.5 eV of the Fermi level the density of states, per eV and atom and averaged over about 0.1 eV, is highest (2.21) at the lower end of that range. Within 1.5 eV of the Fermi level it is lowest (0.087) at +1.45 eV."]}, "run_times": {"this_property": ["Our DFT code, r²SCAN single point with density of states (12 atoms, 243 k-points, 1,734-point k-mesh for the density of states): 22 s on 16 vCPUs (AMD EPYC)."]}}